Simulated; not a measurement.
{"step": "Zn(C2H5)* + WOCl4* → Zn(C2H5)Cl* + WOCl3*", "face": "W(110)", "about": "Part of a network of reactions for the thermal atomic layer deposition of W on itself. The slab was cut from the crystal at rev-vdW-DF2's lattice (a = 3.172 Å), and is 6.7 Å thick, with its lowest 50% of atoms held. In rev-vdW-DF2's tests of this slab with Cl, CO and an adatom, a finer k-mesh than the energies' moved an energy of adsorption by up to 0.04 eV (2.1%), a wider cell (where the site was the same) by 0.010 eV (0.5%), and more held layers by 0.02 eV (0.8%), where the percentages are of those energies' mean size.", "method": "Plane-wave PAW DFT in our DFT code. rev-vdW-DF2 made the structures and vibrations, from starts that learned potentials proposed, and r²SCAN+rVV10, optB88-vdW and RPBE are single points on those structures. optB88-vdW is close kin to rev-vdW-DF2, so their agreement shows little, and RPBE has no dispersion, so it binds large fragments too weakly. A star marks what is adsorbed. Each fragment is alone in its cell on a clean face, where a film that grows is crowded and rough. Energies are electronic, with no zero-point energy unless they say so. The slab is W64, with its lowest 32 atoms held, in a cell of 1.14 nm² by 25 Å, with a dipole correction. Its k-mesh is 3×3 for structures and 3×3 for energies, which are extrapolated from a Gaussian smearing of 0.2 eV. Each energy had a search for lower electronic states. rev-vdW-DF2's also tested for a magnet, and the other methods have spin only where it found one. Reactants and products are each at their lowest found, and apart, from runs that aren't among those timed here. For a metal complex that any cycle doses, a whole silane, H2, O2, O3 and N2O, that is only among the forms in which it lands from the gas.", "search": "The learned potential PET-MAD began 36 scans and 80 guesses with the bonds half made, and refined the lowest.", "known_errors": ["Against 9 binding energies of H, O and small molecules on Ru, Rh and Ir, derived from measurements, the mean absolute error was 0.33 eV (29% of the mean size) in rev-vdW-DF2, 0.49 (43%) in r²SCAN+rVV10, 0.33 (29%) in optB88-vdW and 0.29 (25%) in RPBE. In rev-vdW-DF2, all of them were too strong. RPBE's error is mostly that of NH₃ and two alkanes, which it binds too weakly or not at all. In rev-vdW-DF2, 7 differences between them of over 0.2 eV (0.61 on average) were 25% off, and 100% had the right sign. So rev-vdW-DF2 missed our pass mark (0.2 eV and 25%, with differences under 50% off and 85% right in sign). Trends between faces are barely tested. No measured case had a halogen, a precursor or a large ligand, or was on Mo or a compound.", "In all 26 whole reactions that were checked against tabulated enthalpies (of metal halides, carbonyls and RuO₄), all four methods put the way from the gaseous precursor to the film too far uphill, by a mean 1.6 to 1.9 eV a molecule (47% to 57% of the mean size). Their spread doesn't show this error, and how it's shared among the steps is unknown.", "A random 162 steps were searched again on PET-MAD alone, about three times as hard and from another seed. In rev-vdW-DF2 its top was over 0.1 eV lower (about 14% of a typical barrier) in 24, and that much higher in 11. Only 10 of the lower ones were converged saddles that lead to the products, and those were at most 0.5 eV lower.", "As a test of the program alone, VASP made r²SCAN+rVV10 single points on the same structures for 1099 steps of smaller fragments without spin. Its barriers differed from our DFT code's by a mean 0.004 eV (0.6% of their mean size), and by at most 0.03."], "outcome": "Its barrier is unknown, which doesn't show that the step is slow. The search with the potential found no path from these reactants to these products.", "notes": ["Zn(C2H5)Cl* has no energy, as it relaxed to Zn(C2H5)* + Cl*."], "run_times": ["a search for a fragment's poses with the learned potential PET-MAD (72 atoms): 353 s on 16 vCPUs (AMD EPYC).", "a search for a step's saddles with the learned potential PET-MAD (78 atoms): 1,357 s on 16 vCPUs (AMD EPYC)."]}